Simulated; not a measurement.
{"formula": "WRu5", "space_group": "Amm2", "property": "Mössbauer parameters", "of": {"nucleus": "99Ru"}, "method": {"name": "r²SCAN", "program": "dft", "known_error": "In our tests its isomer shifts missed 11 measured ones by 0.06 mm/s on average, of a range of 1.9."}, "notes": ["The parameters are for atoms at rest. Velocities are for the γ ray of 89.4 keV. The coupling is eQVzz, for the excited level's tabulated quadrupole moment Q of +231 mb (Stone, IAEA, INDC(NDS)-0833, 2021). A site's number counts its element's sites in the structure's order.", "The isomer shift is against Ru metal, from the density at the nucleus by a straight line that is fitted to the measured shifts of 11 sites. Four of those are complex ions, which we calculated in salts of our own choice. We haven't compared this nucleus's calculated couplings with measured ones.", "Spin–orbit coupling is left out, which can move the gradients at and beside W. In our tests it moved some heavy elements' by next to nothing, and Bi's in Bi₂Se₃ by over half.", "Where the asymmetry is near 1, the signs and Vzz's axis say little."], "caution": "The crystal's structure or ground state is in some doubt; see the notes after the results.", "values": {"sites": {"Ru1": {"isomer_shift_mm_per_s": 0.05, "quadrupole_coupling_mm_per_s": -0.15, "Vzz_1e21_V_per_m2": -1.94, "asymmetry": 0.19, "Vzz_axis": "along a"}, "Ru2": {"isomer_shift_mm_per_s": 0.04, "quadrupole_coupling_mm_per_s": -0.14, "Vzz_1e21_V_per_m2": -1.75, "asymmetry": 0.93, "Vzz_axis": "along c"}, "Ru3": {"isomer_shift_mm_per_s": 0.01, "quadrupole_coupling_mm_per_s": -0.22, "Vzz_1e21_V_per_m2": -2.87, "asymmetry": 0.44, "Vzz_axis": "along a"}, "Ru4": {"isomer_shift_mm_per_s": 0.03, "quadrupole_coupling_mm_per_s": -0.36, "Vzz_1e21_V_per_m2": -4.65, "asymmetry": 0.57, "Vzz_axis": "along a"}, "Ru5": {"isomer_shift_mm_per_s": 0.02, "quadrupole_coupling_mm_per_s": 0.18, "Vzz_1e21_V_per_m2": 2.29, "asymmetry": 0.52, "Vzz_axis": "along b (towards a neighbouring Ru)"}}, "mean_isomer_shift_mm_per_s": 0.03}, "structure": {"cell": {"a": 4.309, "b": 2.732, "c": 14.162}, "sites": [["W", "2a", 0, 0, 0], ["Ru", "2a", 0, 0, 0.3292], ["Ru", "2a", 0, 0, 0.6663], ["Ru", "2b", 0.5, 0, 0.1109], ["Ru", "2b", 0.5, 0, 0.4428], ["Ru", "2b", 0.5, 0, 0.7775]], "relaxed_in": "r²SCAN", "starting_structure": "a calculated one from the Alexandria database"}, "ground_state": {"method": "r²SCAN", "program": "dft", "energy_above_hull_meV_per_atom": 48, "magnetic_order": "none"}, "notes_on_the_results": {"notes": ["By Löwdin's projections, Ru3's d orbitals hold 7.20 electrons, and dxy + dx²−y² − (dxz + dyz)/2 − dz² is −0.02, with z along the axis of Vzz; Ru4's d orbitals hold 7.24 electrons, and dxy + dx²−y² − (dxz + dyz)/2 − dz² is −0.07, with z along the axis of Vzz; Ru5's d orbitals hold 7.19 electrons, and dxy + dx²−y² − (dxz + dyz)/2 − dz² is +0.04, with z along the axis of Vzz. These counts move charge from anions to cations, so they compare only between sites with like neighbours, and to about 0.03 electron. A positive imbalance makes Vzz more positive, but uneven p orbitals, which aren't counted, often outweigh it.", "The remaining notes are on the crystal's structure and ground state.", "Another structure of this formula, one from Alexandria in space group P-62m, lies 29 meV per atom below the crystal."]}, "run_times": {"this_property": ["r²SCAN single point with electric field gradients (6 atoms, 4,800 k-points): 51 s on 16 vCPUs (Intel Xeon).", "r²SCAN single point with electric field gradients (6 atoms, 2,250 k-points): 52 s on 4 vCPUs (Intel Xeon).", "r²SCAN single point (6 atoms, 1,080 k-points): 34 s on 4 vCPUs (Intel Xeon).", "Together these used 19 vCPU-minutes."]}}